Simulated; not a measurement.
{"formula": "Cs2Au2VTe4", "space_group": "C222", "property": "plasma frequency and Fermi velocity", "method": {"name": "r²SCAN+rVV10", "program": "The DFT code and BoltzTraP2 26.3.1", "known_error": "In our tests on 28 metals, its plasma frequencies missed the measured ones by 13% in the median and were mostly too high, most of all in the magnets Fe and FeSn, at 1.7 and 2.6 times the measured."}, "notes": ["BoltzTraP2 interpolated the bands from 308 irreducible k-points. The sums over the Fermi surface are at 300 K, without spin–orbit coupling. The plasma frequency is Drude's, unscreened. All electrons are taken to have one mean free path λ, which isn't calculated. Correlations that make electrons heavier are left out.", "These are the figures of the magnetic order that is given, and can change much with that order.", "The remaining notes are on the crystal's structure and ground state.", "r²SCAN+rVV10 can give a metal moments that are too large, or that the real one lacks, and can choose the wrong order."], "caution": "The crystal's structure or ground state is in some doubt; see the notes after the results.", "structure": {"cell": {"a": 6.469, "b": 14.669, "c": 6.45}, "sites": [["Cs", "4k", 0.25, 0.25, 0.266], ["Au", "2a", 0, 0, 0], ["Au", "2c", 0.5, 0, 0.5], ["V", "2b", 0, 0.5, 0], ["Te", "8l", 0.2341, 0.397, 0.7677]], "relaxed_in": "r²SCAN+rVV10", "starting_structure": "a calculated one from the Open Quantum Materials Database"}, "values": {"plasma_frequency_eV": 1.08, "rms_fermi_velocity_1e5_m_per_s": 2.24, "resistivity_times_mean_free_path_1e-16_ohm_m2": 98.6, "lowest_plasma_frequency_eV": 0.4, "highest_plasma_frequency_eV": 1.33, "resistivity_times_mean_free_path_along_best_axis_1e-16_ohm_m2": 66.1, "resistivity_times_mean_free_path_along_worst_axis_1e-16_ohm_m2": 541, "spin_polarisation_of_current_percent": 100}, "ground_state": {"method": "r²SCAN+rVV10", "program": "dft", "energy_above_hull_meV_per_atom": 69, "magnetic_order": "ferromagnetic", "kind_of_order_is_decided_in_this_method": false}, "notes_on_the_results": {"notes": ["The plasma frequency is 1.33 eV along a, 1.24 along c and 0.40 along b, with a root mean square of 1.08.", "The resistivity times λ is 66.1 × 10⁻¹⁶ Ω m² along a, 74.4 along c and 541 along b, with a harmonic mean of 98.6.", "The mean plasma frequency is 1.08 eV for the majority spin and 0.00 eV for the minority spin, which add in squares. In these sums the two spins have 0.30 and 0.00 states per eV and atom. With one relaxation time, the current's spin polarisation is 100%, in favour of the majority spin.", "The remaining notes are on the crystal's structure and ground state.", "The magnetic order is undecided, since the lowest states are too close to rank with confidence."]}, "run_times": {"this_property": ["r²SCAN+rVV10 single point with band energies, 5 runs (9 atoms, 288 k-points, spin-polarised): from 50 s (bands at 58 k-points) to 2.4 min (bands at 320 k-points) on 16 vCPUs (Intel Xeon), summing to 7.1 min.", "BoltzTraP2, band interpolation and Boltzmann transport, 3 runs (9 atoms, 5 bands): from 2 s (125 irreducible k-points) to 3 s (58 irreducible k-points) on 4 vCPUs (AMD EPYC), summing to 7 s.", "Together these used 1.9 vCPU-hours."]}}